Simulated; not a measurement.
{"formula": "Ti5Ru4Ir", "space_group": "P4/mmm", "property": "magnetic ground state among collinear orders", "method": {"name": "r²SCAN", "program": "dft", "known_error": "On metals with no moment on V to Ni or in an f shell in our tests, it told rightly whether a magnet has a net moment or is an antiferromagnet in 4 of 7, gave moments to 7 of 18 that have no magnetic order, and made weak magnets' moments several times too large. Its competing phases and elements may have used any of our builds. Put on one zero, their energies agreed within 0.13 meV per atom in nine of ten, but about one magnetic run in fifty ended in another state."}, "notes": ["The moments are spins alone, and a site's is that within a sphere whose radius is about 0.4 of its atom's shortest bond.", "The values with spin–orbit coupling rest on a further run, with no atom moved and the spins started along c. All the others leave it out.", "The polarisation is averaged over about 0.1 eV."], "caution": "Some of these results are doubtful; see the notes after them.", "structure": {"cell": {"a": 3.075, "c": 15.322}, "sites": [["Ti", "1a", 0, 0, 0], ["Ti", "2g", 0, 0, 0.1986], ["Ti", "2g", 0, 0, 0.3969], ["Ru", "2h", 0.5, 0.5, 0.1], ["Ru", "2h", 0.5, 0.5, 0.3], ["Ir", "1d", 0.5, 0.5, 0.5]], "relaxed_in": "r²SCAN", "starting_structure": "a calculated one from the Alexandria database"}, "values": {"magnetic_order": "ferromagnetic", "kind_of_order_is_decided_in_this_method": false, "net_moment_μB_per_formula_unit": 0.16, "magnetisation_T": 0.013, "site_moments_μB": {"Ir": 0.17}, "spin_polarisation_at_fermi_level_percent": 11, "with_spin_orbit": {"net_spin_moment_μB_per_formula_unit": 0.0}, "without_it_on_the_same_k_points": {"net_spin_moment_μB_per_formula_unit": 0.09}, "list_of_orders": [{"order": "spins opposed in all of the Ir–Ir pairs at 15.32 Å", "energy_meV_per_magnetic_atom": 0.0}, {"order": "parallel spins", "energy_meV_per_magnetic_atom": 0}, {"order": "no moments", "energy_meV_per_magnetic_atom": 1.0}]}, "ground_state": {"method": "r²SCAN", "program": "dft", "energy_above_hull_meV_per_atom": 15}, "notes_on_the_results": {"notes": ["By their coarse meshes of k-points, the list's energies can be several meV off.", "The magnetic order is undecided, since the lowest states are too close to rank with confidence. The values are for one of them. DFT often gives a metal weak moments that the real one lacks, so this one's may not be real.", "No state is clearly lower than this one, of those found from seven collinear starts. The list's distances and energies, per Ir, are from rougher runs with fewer k-points, on the structure relaxed from parallel spins. With the full k-points, and relaxed only where that promised a gain, the best other state lies 0.1 meV per Ir lower. That is so slight that parallel spins are shown by convention.", "The moments vanish in a run with spin–orbit coupling, so the magnetic order that is given may exist only without it."]}}